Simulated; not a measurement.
{"material": "amorphous In₃₉Sn₃₉Ge₂₂ oxide", "nominal_atomic_percent": {"Ge": 7.84, "In": 13.9, "O": 64.35, "Sn": 13.9}, "how_its_cells_were_made": "The learned potential PET-MAD-S 1.6 cooled 6 melts of about 101 atoms (starting temperature 3300 to 3900 K) at 73 to 86 K/ps, with its pressure corrected to DFT's, to 45% of their starting temperature, and then to 300 K in a few ps. VASP, in r²SCAN+rVV10 without spin, then relaxed each glass's atoms and volume at 0 K. Springs kept the hot anions from pairing. So fast a quench leaves more disorder than a real glass has, and the composition may really crystallise or unmix.", "cell": "Number 6 of 6. One cell's values scatter about the glass's.", "atoms_in_the_cell": {"Ge": 8, "In": 14, "O": 65, "Sn": 14}, "structure": {"method": "A learned potential's quench, last relaxed in r²SCAN+rVV10 by our DFT code.", "cubic_cell_side_angstrom": 10.787, "positions_angstrom": {"Ge": [[9.94, 4.4, 3.8], [0.8, 0.97, 7.62], [6.72, 10.38, 2.62], [10.73, 9.1, 8.11], [8.49, 7.78, 9.46], [6.94, 4.42, 6.22], [2.26, 3.26, 9.85], [2.42, 8.04, 6.29]], "In": [[2.54, 0.47, 0.86], [8.14, 2.22, 1.98], [6.12, 1.65, 5.09], [2.99, 0.25, 4.62], [9.33, 9.92, 0.82], [1.61, 5.56, 2.23], [9.41, 10.35, 4.97], [4.01, 5.76, 0.24], [8.09, 1.95, 7.72], [6.11, 10.09, 7.39], [3.87, 2.09, 7.24], [5.7, 8.74, 0.02], [6.97, 7.77, 4.87], [4.14, 5.17, 5.1]], "O": [[6.64, 2.76, 0.4], [0.36, 3.21, 4.14], [0.77, 10.4, 4.07], [9.59, 9.31, 9.59], [10.16, 2.79, 1.59], [10.35, 8.24, 1.8], [7.6, 0.37, 6.14], [2.05, 0.98, 6.37], [2.51, 4.95, 8.92], [0.51, 4.06, 10.17], [7.57, 6.22, 8.96], [0.67, 8.19, 6.42], [5.5, 5.4, 6.85], [4.32, 10.29, 9.92], [5.39, 5.12, 9.62], [8.95, 8.36, 5.16], [4.24, 1.97, 4.15], [0.38, 0.02, 1.54], [7.7, 5.27, 1.09], [3.92, 2.38, 9.32], [9.71, 6.58, 10.35], [1.12, 7.85, 8.94], [7.77, 6.81, 3.12], [10.62, 5.58, 4.93], [9.25, 1.25, 3.78], [4.32, 7.49, 9.56], [2.16, 7.43, 3.03], [1.96, 6.43, 0.39], [6.62, 1.28, 3.1], [2.93, 4.59, 3.44], [9.34, 7.86, 7.81], [6.81, 8.63, 8.97], [1.26, 10.35, 8.7], [5.79, 9.33, 3.69], [8.78, 1.04, 0.26], [3.18, 9.97, 2.71], [10.11, 1.61, 8.45], [1.42, 1.76, 10.45], [1.61, 2.72, 8.06], [6.05, 4.17, 4.61], [8.59, 3.41, 9.35], [8.28, 3.95, 3.38], [3.25, 8.84, 4.97], [4.8, 7.48, 1.43], [3.33, 8.85, 7.53], [6.01, 2.84, 6.86], [5.12, 4.5, 1.89], [0.07, 5.55, 7.64], [10.36, 5.42, 2.33], [5.9, 8.17, 6.62], [6.57, 0.84, 8.79], [2.67, 6.29, 6.21], [2.89, 3.92, 0.69], [3.12, 3.68, 6.11], [6.32, 10.5, 0.91], [7.84, 6.02, 5.89], [7.88, 8.1, 0.42], [2.17, 1.71, 2.63], [8.33, 9.78, 2.73], [5.2, 6.66, 4.04], [10.36, 10.48, 6.91], [2.16, 9.24, 0.48], [8.43, 3.51, 6.38], [4.29, 1.52, 1.18], [4.72, 0.42, 6.25]], "Sn": [[1.69, 4.59, 7.05], [3.76, 3.01, 2.46], [1.22, 9.13, 2.44], [10.17, 2.38, 10.36], [0.25, 1.53, 3.0], [5.76, 6.84, 8.2], [6.63, 5.21, 2.92], [2.78, 8.98, 9.41], [7.17, 4.47, 10.15], [0.71, 5.99, 9.64], [4.09, 8.18, 3.19], [9.04, 6.77, 1.53], [9.75, 6.77, 6.2], [5.46, 1.31, 10.38]]}}, "density": {"method": "The volume that VASP's r²SCAN+rVV10 gave after the learned potential's quench.", "known_error": "It was 4% from the measured density (root mean square) in 45 oxide glasses and dense films.", "g_per_cm3": 6.47}, "thermal_conductivity": {"method": "Calculated by the harmonic theory of Allen and Feldman, in r²SCAN+rVV10 without spin, by our plane-wave PAW DFT code. That relaxed the cell's atoms again at its volume, to 0.003 eV/Å, and found its force constants by perturbation theory, at 500 eV and Γ. They were interpolated to 4×4×4 wavevectors, with the long-ranged forces of the Born charges. A mode's diffusivity sums its couplings to the others by the heat flux, and we gave that sum's delta function a Gaussian's standard deviation of 1.1 meV, which is four spacings of the lower half of the modes. The modes have Bose–Einstein statistics, and the structure is frozen at every temperature. Anharmonicity, the long free paths of sound waves, any electrons' heat and a film's interfaces are left out.", "known_error": "It usually reads low, and it failed its check on films. For about 55 bulk oxide glasses at room temperature, it gave a median 0.8 of the measured value, and 0.65 to 1.1 for eight in ten. About a quarter of those were measured as diffusivities, which we multiplied by our own heat capacities. For 19 oxide and nitride films the median was 0.8 too, but that range was 0.5 to 1.6, and it predicted the changes between one laboratory's films no better than assuming none. In–Zn and In–Ga–Zn oxides read 0.45 to 0.75, and no oxide of Hf or Zr could be checked. Other temperatures are nearly unchecked, and the cold values can be much lower still, as Si₃N₄'s was at 100 K.", "at_300_k_w_per_m_k": 0.784, "along_x_y_and_z_at_300_k_w_per_m_k": [0.77, 0.82, 0.762], "by_temperature_w_per_m_k": {"100 K": 0.424, "150 K": 0.566, "200 K": 0.666, "250 K": 0.735, "300 K": 0.784, "400 K": 0.844, "500 K": 0.877, "600 K": 0.897}}, "dielectric_response": {"method": "Perturbation theory in r²SCAN+rVV10 by our DFT code, on a shifted 2×2×2 mesh, with the ions' part from the harmonic modes at Γ. One soft mode can dominate that part in a cell.", "known_error": "These weren't themselves checked against measurements. In 356 oxide cells both constants were a median 2% above those of a method in VASP, whose static constant erred by about 25% against measured oxides. That one was 1.6 to 1.8 times too high for five of nine films with much La or Zr, and only 0.4 to 0.6 of the four highest measured constants, those of Nb₂O₅, SrTa₂O₆, LaLuO₃ and a bismuth borate.", "electronic_dielectric_constant": 4.2, "static_dielectric_constant": 13.7, "mean_born_charges_e": {"Ge": 3.7, "In": 3.36, "O": -2.07, "Sn": 4.11}}, "run_times": ["r²SCAN+rVV10 relaxation, perturbation theory with a field and Allen–Feldman sums in our DFT code (101 atoms): 784 s on 16 vCPUs (AMD EPYC)."]}